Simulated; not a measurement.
{"formula": "RhAsS", "space_group": "P2_13", "property": "large polarons", "method": {"name": "r²SCAN, by Fröhlich's model and Feynman's solution of it, from the band masses, the Born charges and the vibrations at Γ", "program": "dft", "known_error": "In our tests on six simple semiconductors and halides, the electrons' coupling lay within 20% of the value that follows from measurements in five (listed by Devreese, arXiv:cond-mat/0004497) and was half of it in CuCl (whose measured phonon we took from memory), and holes, edges of d or f bands and compounds of Pb, Bi or Po weren't tested."}, "notes": ["Spin–orbit coupling is left out. Where an edge is made of the levels of As, other than s levels, it can change that carrier's mass severalfold, and the other values change with the mass.", "Masses are in electron masses, at the polar phonons' energy from each band edge, and α is the Fröhlich coupling. The model leaves out short-range forces, which can trap a carrier whatever its α.", "Here k is in the reciprocal vectors of the cell that is given.", "The remaining notes are on the crystal's structure and ground state.", "The gap in r²SCAN is typically 20 to 30% too narrow, by our tests."], "caution": "Some of these results are doubtful; see the notes after them.", "structure": {"cell": {"a": 5.808}, "sites": [["Rh", "4a", 0.2526, 0.2526, 0.2526], ["As", "4a", 0.6347, 0.6347, 0.6347], ["S", "4a", 0.8628, 0.8628, 0.8628]], "relaxed_in": "r²SCAN", "starting_structure": "a calculated one from the Materials Project"}, "values": {"electron_frohlich_coupling": null, "electron_polaron_binding_meV": null, "electron_polaron_mass_m_e": null, "hole_frohlich_coupling": 0.134, "hole_polaron_binding_meV": 4.5, "hole_polaron_mass_m_e": 0.45, "mean_longitudinal_polar_phonon_meV": 34}, "ground_state": {"method": "r²SCAN", "program": "dft", "energy_above_hull_meV_per_atom": 7, "magnetic_order": "none"}, "notes_on_the_results": {"notes": ["ε∞ is 16.81 and ε₀ is 20.1, and 1/ε∞ − 1/ε₀, as a mean over directions, is 0.00980. The longitudinal polar modes that screen most lie between 26 and 41 meV.", "Electrons, at a point near k = (0.45, 0.45, 0.45): the conductivity mass is 0.65, and α uses ⟨√m⟩² = 0.77. Summed over the polar modes, α is 0.17, and with a mean phonon of 34 meV the length √(ħ/2mω) is 12.1 Å. The polaron is bound by 5.9 meV, and its mass is 0.67. With the band's anisotropy, the coupling is taken to add to the polaron's mass as α = 0.22 would in a round band. By direction and band, the masses run from about 0.38 to 2.6 or more, so one mass stands for them only roughly. None of these numbers for the electrons counts as a value, since in r²SCAN another valley at a point near k = (0.26, 0, 0.12), or a flat stretch of the band, lies within 0.05 eV of their edge, and the model leaves that out.", "Holes, at a point near k = (0.4, 0.4, 0): the conductivity mass is 0.44, and α uses ⟨√m⟩² = 0.46. Summed over the polar modes, α is 0.13, and with a mean phonon of 34 meV the length √(ħ/2mω) is 15.8 Å. The polaron is bound by 4.5 meV, and its mass is 0.45.", "With so narrow a calculated gap, ε∞ and a light band's mass can be far off, and the polarons' values with them.", "The remaining notes are on the crystal's structure and ground state.", "The crystal lies 7 meV per atom above another structure of this formula, one built by analogy with a form of CoAsS, in space group Pca2_1."]}, "run_times": {"this_property": ["r²SCAN DFPT Γ-point phonons, permittivity and Born charges with their ground state (12 atoms, 5×5×5 k-mesh, further k-points of its own for the field's response): 47 s on 16 vCPUs (Intel Xeon).", "r²SCAN single point with band energies, 2 runs (12 atoms, 54 k-points): 29 s (bands at 196 k-points) and 37 s (bands at 134 k-points) on 16 vCPUs (Intel Xeon).", "r²SCAN single point with band energies, 2 runs (12 atoms, 54 k-points): 12 s (bands at 1 k-point) and 19 s (bands at 15 k-points) on 4 vCPUs (Intel Xeon).", "Together these used 32 vCPU-minutes."]}}